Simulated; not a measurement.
{"formula": "RbSnF3", "space_group": "Pmmn", "property": "effective masses", "method": {"name": "r²SCAN+rVV10 without spin–orbit coupling or phonons, as the bare bands' conductivity masses, averaged over each edge's carriers at 300 K", "program": "Our DFT code and BoltzTraP2 26.3.1", "known_error": "In our tests against HSE06 with spin–orbit coupling, r²SCAN's mean masses were 8% off for the electrons of 12 semiconductors and 13% off for the holes of nine, which were mostly too light."}, "notes": ["The layers lie in the ab plane.", "A carrier's mass is the harmonic mean over directions.", "The distance to the next band is the least at one k-point, among the states within 0.1 eV of the edge.", "Coordinates of k are in the reciprocal axes of the conventional cell.", "The remaining notes are on the crystal's structure and ground state.", "The gap of a halide in r²SCAN+rVV10 is typically 25 to 35% too narrow, by our tests."], "caution": "The crystal's structure or ground state is in some doubt; see the notes after the results.", "structure": {"origin_choice": 2, "cell": {"a": 4.34, "b": 6.101, "c": 7.818}, "sites": [["Rb", "2a", 0.25, 0.25, 0.124], ["Sn", "2a", 0.25, 0.25, 0.626], ["F", "2b", 0.25, 0.75, 0.302], ["F", "4e", 0.25, 0.0159, 0.8098]], "relaxed_in": "r²SCAN+rVV10", "starting_structure": "a calculated one from the Alexandria database"}, "values": {"electron_mass_mₑ": 0.86, "electron_masses_by_direction_mₑ": {"along a": 0.51, "along b": 0.67, "along c": 20}, "electron_mass_within_layers_mₑ": 0.58, "electron_density_of_states_mass_mₑ": 2.8, "effective_density_of_conduction_states_at_300_K_per_cm3": 1.2e+20, "conduction_bottom_at": "zone-boundary point k = (0.5, 0.5, 0.5)", "distance_to_the_next_conduction_band_eV": 0.0, "hole_mass_mₑ": 2.7, "hole_masses_by_direction_mₑ": {"along a": 1.5, "along b": 2.4, "along c": 32}, "hole_mass_within_layers_mₑ": 1.8, "hole_density_of_states_mass_mₑ": 5.5, "effective_density_of_valence_states_at_300_K_per_cm3": 3.3e+20, "valence_top_at": "near k = (0.32, 0, 0.5)", "distance_to_the_next_valence_band_eV": 0.23}, "ground_state": {"method": "r²SCAN+rVV10", "program": "our DFT code", "energy_above_hull_meV_per_atom": 17, "magnetic_order": "none"}, "repeats": [{"of": "a calculation of effective masses", "report": ["Carrier masses, on the structure that our DFT code relaxed, by BoltzTraP2 on VASP's bands in r²SCAN+rVV10 without spin–orbit coupling, whose gap is 3.89 eV. They are averaged over the carriers in all of a band edge's valleys at 300 K, with one relaxation time. Below, k is in the reciprocal axes of the conventional cell.", "Electrons, whose edge lies at the zone-boundary point k = (0.5, 0.5, 0.5): 0.51 mₑ along a, 0.67 along b and 19.6 along c, with a harmonic mean of 0.86. Within the layers the mass runs from 0.51 mₑ along a to 0.67 along b, with a harmonic mean of 0.58. Their density-of-states mass, with all bands and valleys, is 2.76 mₑ. Two bands meet at the edge, to within 5 meV.", "Holes, whose edge lies at a point near k = (0.32, 0, 0.5): 1.47 mₑ along a, 2.41 along b and 31.8 along c, with a harmonic mean of 2.67. Within the layers the mass runs from 1.47 mₑ along a to 2.41 along b, with a harmonic mean of 1.83. Their density-of-states mass, with all bands and valleys, is 5.56 mₑ. At the edge's own wavevector, the next band lies 0.61 eV lower. Among the states within 0.1 eV of the edge, that vertical distance falls to about 0.23 eV.", "Each run chooses its own uniform k-mesh, which here has 240 points, so part of any difference from another run may be the mesh's."], "run_times": {"this_calculation": ["BoltzTraP2, band interpolation and Boltzmann transport (10 atoms, 4 bands, 642 irreducible k-points): 26 s on 4 vCPUs (AMD EPYC)."]}}], "notes_on_the_results": {"notes": ["Two bands meet at the conduction bottom, to within 5 meV.", "The remaining notes are on the crystal's structure and ground state.", "The crystal's relaxation moved far from the starting structure.", "The crystal's relaxation began in space group P2_1/m with 10 atoms in the primitive cell, and ended within 0.03 Å of the higher symmetry of space group Pmmn.", "Another structure of this formula, a measured one (COD 1562485) in space group P2_1/c, lies 11 meV per atom below the crystal."]}, "run_times": {"this_property": ["Our DFT code, r²SCAN+rVV10 single point with band energies, 6 runs (10 atoms, 54 k-points): from 4 s (bands at 78 k-points) to 16 s (bands at 286 k-points) on 16 vCPUs (Intel Xeon), summing to 61 s.", "Our DFT code, r²SCAN+rVV10 single point with band energies (10 atoms, 54 k-points, bands at 1 k-point): 14 s on 4 vCPUs (Intel Xeon).", "BoltzTraP2, band interpolation and Boltzmann transport (10 atoms, 4 bands, 642 irreducible k-points): 25 s on 4 vCPUs (AMD EPYC).", "Together these used 19 vCPU-minutes."]}}